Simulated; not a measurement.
{"formula": "Ba6Se5S", "space_group": "C2/m", "property": "Bader charges", "method": {"name": "r²SCAN+rVV10, with Bader's analysis of the density", "program": "our DFT code", "known_error": "In our tests on over 100 crystals, our DFT code's and VASP's mean charges of an element differed by 0.01 e in the median, and by about 0.3 e at most, in perchlorates, where our DFT code's match a calculation with all the electrons."}, "notes": ["A Bader charge is not an oxidation state: in a salt it's usually smaller, and in an alloy it also counts how the atoms share the space.", "Our own script averages the atoms' charges, and gives any maximum of the density on a bond between two like atoms of a non-metal or metalloid to those atoms.", "The remaining notes are on the crystal's structure and ground state.", "The gap in r²SCAN+rVV10 is typically 20 to 30% too narrow, by our tests."], "structure": {"cell": {"a": 8.05, "b": 13.943, "c": 8.049, "beta": 109.48}, "sites": [["Ba", "4i", 0.2544, 0, 0.7467], ["Ba", "8j", 0.2465, 0.336, 0.7475], ["Se", "2a", 0, 0, 0], ["Se", "4g", 0, 0.3323, 0], ["Se", "4h", 0, 0.1666, 0.5], ["S", "2d", 0, 0.5, 0.5]], "relaxed_in": "r²SCAN+rVV10", "starting_structure": "a calculated one from the Alexandria database"}, "values": {"mean_charges_e": {"Ba": 1.44, "Se": -1.44, "S": -1.48}, "mean_basin_volumes_Å3": {"Ba": 28.4, "Se": 43.3, "S": 39.2}}, "ground_state": {"method": "r²SCAN+rVV10", "program": "our DFT code", "energy_above_hull_meV_per_atom": 3, "magnetic_order": "none"}, "run_times": {"this_property": ["Our DFT code, r²SCAN+rVV10 single point with Bader charges (12 atoms, 96 k-points): 13 s on 16 vCPUs (AMD EPYC)."]}}